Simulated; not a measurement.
{"formula": "BaAu2Si", "space_group": "I-42d", "property": "relaxed structure and formation energy", "method": {"name": "r²SCAN", "program": "our DFT code", "known_error": "On alloys and other crystals with few anions or none in our tests, it missed measured formation enthalpies by 0.05 eV per atom and volumes by 1.5% on average. Its competing phases and elements may have used any of our builds. Put on one zero, their energies agreed within 0.13 meV per atom in nine of ten, but about one magnetic run in fifty ended in another state."}, "notes": ["DFT took every step of the relaxation. No distortion of lower symmetry was looked for, except any that an order of spins or orbitals brings, so the crystal may be unstable against one.", "The values with spin–orbit coupling rest on a further run, with no atom moved. All the others leave it out. In our tests on six compounds, our DFT code and VASP differed by 0.01 eV per atom on average in the coupling's effect on the formation energy.", "The hull is built from a list of measured and predicted phases of these elements, in the same method. Most of those were relaxed by a learned potential and then loosely by DFT, which in a few left the potential's cell as it was.", "In our tests the cohesive energies of 22 transition metals missed by 0.4 eV per atom on average, and a compound carries its elements' errors in proportion.", "The formation energy is relative to bcc Ba, fcc Au and diamond Si.", "Our list of phases has no other structure of this formula, so none was compared."], "caution": "Some of these results are doubtful; see the notes after them.", "structure": {"cell": {"a": 5.419, "c": 15.891}, "sites": [["Ba", "4a", 0, 0, 0], ["Au", "8d", 0.4386, 0.25, 0.125], ["Si", "4b", 0, 0, 0.5]], "relaxed_in": "r²SCAN", "before_relaxation": {"source": "a calculated one from the Alexandria database", "space_group": "I-42d", "cell": {"a": 5.496, "c": 15.91}, "sites": [["Ba", "4a", 0, 0, 0], ["Au", "8d", 0.4307, 0.25, 0.125], ["Si", "4b", 0, 0, 0.5]]}}, "values": {"formation_energy_eV_per_atom": -0.563, "energy_above_hull_meV_per_atom": 86, "cohesive_energy_eV_per_atom": 3.95, "band_gap_eV": 0.0, "states_at_fermi_level_per_eV_per_atom": 0.08, "unenhanced_sommerfeld_coefficient_mJ_per_K2_per_mol_of_atoms": 0.2, "density_g_per_cm3": 7.96, "volume_Å3_per_atom": 29.17, "magnetic_order": "none", "formation_energy_with_spin_orbit_eV_per_atom": -0.578, "band_gap_with_spin_orbit_eV": 0.0, "states_at_fermi_level_with_spin_orbit_per_eV_per_atom": 0.1, "dimensions_of_bonding": 3, "is_polar": false, "nearest_neighbours_Å": {"Au–Si": 2.43, "Ba–Au": 3.38}, "neighbours": {"Ba": "8 Au (4 at 3.38 and 4 at 3.88 Å) and 4 Si at 3.83 Å", "Au": "2 Si at 2.43 Å (164° apart), 2 Au at 2.79 Å and 4 Ba (2 at 3.38 and 2 at 3.88 Å)", "Si": "4 Au at 2.43 Å and 4 Ba at 3.83 Å"}, "lowest_mixture_of_other_formulas": [{"formula": "BaAu3Si", "space_group": "P4/nmm", "share_of_atoms": 0.625, "formation_energy_eV_per_atom": -0.612, "structure_is_from": "OQMD"}, {"formula": "Ba2AuSi3", "space_group": "Fddd", "share_of_atoms": 0.25, "formation_energy_eV_per_atom": -0.658, "structure_is_by_analogy": true}, {"formula": "BaAu2", "space_group": "P6/mmm", "share_of_atoms": 0.125, "formation_energy_eV_per_atom": -0.816, "structure_is_from": "the Materials Project"}], "energy_above_that_mixture_meV_per_atom": 86}, "notes_on_the_results": {"notes": ["The states at the Fermi level are averaged over about 0.1 eV. Its bands overlap so little that this average may be what gives it most of them, so they and the Sommerfeld coefficient are only rough.", "Started from a learned potential's guess instead, DFT relaxes the crystal into another form, which isn't clearly lower.", "No lower state came from starting with parallel spins.", "It has no gap, as the valence and conduction bands overlap, by at least 0.06 eV.", "With spin–orbit coupling it has no gap, as the valence and conduction bands overlap by at least 0.06 eV. Without it there is none, as they overlap by at least 0.06 eV. The two overlaps come from different k-points, so a change in them needn't all be the coupling's.", "Its bands, in r²SCAN, touch or overlap only slightly, and that functional can close a real gap."]}, "run_times": {"relaxation_and_ground_state": ["The learned potential PET-MAD, first guess at the structure, which DFT may not use (8 atoms): 18 s on 4 vCPUs (AMD EPYC).", "Our DFT code, r²SCAN single point, 9 runs (8 atoms): from 6 s (147 k-points, light settings) to 22 s (147 k-points, spin-polarised, light settings) on 4 vCPUs, summing to 1.8 min.", "Our DFT code, r²SCAN relaxation, 3 runs (8 atoms): from 7 s (75 k-points, 3 steps) to 40 s (200 k-points, 7 steps) on 4 vCPUs, summing to 63 s.", "Our DFT code, r²SCAN relaxation (8 atoms, 392 k-points, 5 steps): 23 s on 16 vCPUs (Intel Xeon).", "Our DFT code, r²SCAN single point with band energies, 3 runs (8 atoms, 200 k-points): from 11 s (bands at 19 k-points) to 25 s (bands at 16 k-points) on 4 vCPUs, summing to 58 s.", "Our DFT code, r²SCAN single point with band energies (8 atoms, 200 k-points, bands at 350 k-points): 40 s on 16 vCPUs (Intel Xeon).", "Our DFT code, r²SCAN single point with density of states (8 atoms, 147 k-points, 1,176-point k-mesh for the density of states): 54 s on 4 vCPUs (Intel Xeon).", "Our DFT code, r²SCAN+SOC single point with density of states (8 atoms, 147 k-points, 1,176-point k-mesh for the density of states): 46 s on 16 vCPUs (Intel Xeon).", "Our DFT code, r²SCAN+SOC single point with band energies (8 atoms, 147 k-points, bands at 12 k-points): 25 s on 16 vCPUs (Intel Xeon).", "Together these used 56 vCPU-minutes."]}}